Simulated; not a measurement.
{"formula": "Zn3Cr3O8", "space_group": "R-3m", "property": "electric field gradients and quadrupole couplings", "method": {"name": "r²SCAN+U (U = 1 eV on Cr)", "program": "dft", "known_error": "In our tests on 74 crystals, none a known magnet or with a U, 83 quadrupole couplings lay typically 10% from the measured ones, but small ones can be far off, and in four salts with nearly degenerate d orbitals Fe's Mössbauer splittings were mostly 1.6 to 3 times too large."}, "notes": ["The gradients are for atoms at rest. Vzz is the tensor's principal value of largest size. A coupling is the size of eQVzz/h, for the isotope's tabulated quadrupole moment Q (Stone, IAEA, INDC(NDS)-0833, 2021). A site's number counts its element's sites in the structure's order.", "The gradients are those of the magnetic state, whose order, uneven filling of the orbitals or slight distortion can give a site a gradient or an asymmetry that the structure's symmetry forbids. Where it makes a site's atoms differ, the largest is given. An NQR line leaves out the hyperfine field of that order, which would split it.", "The remaining notes are on the crystal's structure and ground state.", "r²SCAN+U can choose the wrong magnetic order, or give one to a crystal that really has none."], "caution": "Some of these results are doubtful; see the notes after them.", "values": {"sites": {"Zn1": {"Vzz_1e21_V_per_m2": -1.38, "asymmetry": 0.0, "Vzz_axis": "along c", "isotope": "67Zn", "quadrupole_coupling_size_MHz": 4.07, "highest_NQR_line_MHz": 1.22}, "Zn2": {"Vzz_1e21_V_per_m2": 0.09, "asymmetry": 0.0, "Vzz_axis": "along c (towards a neighbouring O)", "isotope": "67Zn", "quadrupole_coupling_size_MHz": 0.253, "highest_NQR_line_MHz": 0.076}, "Cr": {"Vzz_1e21_V_per_m2": 1.75, "asymmetry": 0.99, "isotope": "53Cr", "quadrupole_coupling_size_MHz": 6.34, "highest_NQR_line_MHz": 3.65}, "O1": {"Vzz_1e21_V_per_m2": 2.17, "asymmetry": 0.0, "isotope": "17O", "quadrupole_coupling_size_MHz": 1.34, "highest_NQR_line_MHz": 0.403}, "O2": {"Vzz_1e21_V_per_m2": 2.18, "asymmetry": 0.39, "isotope": "17O", "quadrupole_coupling_size_MHz": 1.35, "highest_NQR_line_MHz": 0.394}}}, "structure": {"cell": {"a": 5.9, "c": 14.433}, "sites": [["Zn", "3a", 0, 0, 0], ["Zn", "6c", 0, 0, 0.3778], ["Cr", "9d", 0.5, 0, 0.5], ["O", "6c", 0, 0, 0.2399], ["O", "18h", 0.1543, 0.8457, 0.093]], "relaxed_in": "r²SCAN+U (U = 1 eV on Cr)", "starting_structure": "a calculated one from the Alexandria database"}, "ground_state": {"method": "r²SCAN+U", "program": "dft", "energy_above_hull_meV_per_atom": 28, "magnetic_order": "ferromagnetic"}, "notes_on_the_results": {"notes": ["At Cr, O1 and O2, a coarser mesh of k-points may change the gradient by up to a quarter, or by 0.04 × 10²¹ V/m² where it is small.", "Where the asymmetry is near 1, Vzz's sign and axis say little.", "The remaining notes are on the crystal's structure and ground state.", "The electrons with a U may settle in several states, and this is the lowest that a search found in this cell.", "The crystal comes out as a metal with its U, which suits insulators: a U favours moments, and an order of charges or orbitals that would open a gap can be missed."]}, "run_times": {"this_property": ["r²SCAN+U single point with electric field gradients, 2 runs (14 atoms, spin-polarised): 23 s (676 k-points) and 37 s (11×11×11 k-mesh) on 16 vCPUs (AMD EPYC)."]}}